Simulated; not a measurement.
{"formula": "SrMg2Bi2", "space_group": "P-3m1", "property": "point defect", "of": {"defect": "Mg on Sr's site"}, "method": {"name": "DD-RSH-CAM supercell at one k-point, with the atoms held where r²SCAN+rVV10 left them after a search in PBEsol, and corrected for its size", "program": "VASP 6.6.1, with our DFT code for the band gap and the permittivities, and pydefect 0.10.1 for the correction"}, "notes": ["Charges from +2 to −2 were calculated, in a supercell of 50 atoms whose images lie 11.5 Å apart. There, at one mean-value k-point, away from Γ, VASP relaxed 15 defect structures with PBEsol, and then, with r²SCAN+rVV10, the best at each charge that the defect held. A relaxation stops, often at its first step in the second functional, once it is predicted to gain under 4 meV more in the first or 8 meV in the second, and that gain is counted. One that runs out of steps may have up to 50 meV left. The size correction (after Kumagai and Oba) uses a static permittivity of 15.0 to 16.3 by axis.", "An electron that might trap itself beside it wasn't sought. Only the nearest neighbours are listed, so longer bonds may be left out.", "The remaining notes are on the crystal's structure and ground state.", "The ground state's two gaps alone don't show whether spin–orbit coupling has inverted the bands.", "Without spin–orbit coupling, the gap in r²SCAN+rVV10 of a compound of Pb, Bi or Po can be far wider than the real one, as it is in PbTe and Bi₂Te₃.", "With spin–orbit coupling a gap in r²SCAN+rVV10 is usually too narrow, unless the bands are inverted, so it needn't be nearer the real one than the gap without."], "structure": {"cell": {"a": 4.798, "c": 7.936}, "sites": [["Sr", "1a", 0, 0, 0], ["Mg", "2d", "1/3", "2/3", 0.3742], ["Bi", "2d", "1/3", "2/3", 0.7467]], "relaxed_in": "r²SCAN+rVV10", "starting_structure": "a calculated one from the Materials Project"}, "values": {"host_band_gap_eV": 1.27, "stable_charges": [0], "transition_levels": []}, "ground_state": {"method": "r²SCAN+rVV10", "program": "our DFT code", "energy_above_hull_meV_per_atom": 0, "magnetic_order": "none"}, "notes_on_the_results": {"notes": ["VASP then ran DD-RSH-CAM on one of the defect's structures and on the perfect cell, with the atoms held. Those are the states that were stable in r²SCAN or might become so, and the hybrid hasn't tested any other charge. The valence-band top is the perfect cell's highest level, moved by r²SCAN's step from its k-point to the true top, and the gap of 1.3 eV is DD-RSH-CAM's by our DFT code. These values leave out spin–orbit coupling, which narrows the ground state's gap by 0.57 eV. DD-RSH-CAM's share of exact exchange falls from 100% at short range to 10% at long range, which is the inverse of the crystal's electronic permittivity, and is half way between at 0.4 Å.", "The defect is neutral at every Fermi level, with no level found in the gap. No positive state was found to be stable in the gap. No negative state was found to be stable in the gap.", "Counting from the valence-band top, the study from r²SCAN+rVV10's energies, in HSE06's gap of 1.1 eV, has no level in the gap.", "At a charge of 0, it has 6 Bi at 3.25 to 3.30 Å and 6 Mg at 4.07 Å, where Sr had 6 Bi at 3.42 Å and 6 Mg at 4.06 Å."], "on_the_method": {"known_error": "This sort of defect wasn't checked systematically, but donors' levels deeper than 0.1 eV were 0.4 eV from measured ones on average, and anion vacancies' 0.2 eV."}}, "run_times": {"this_property": ["Our DFT code, r²SCAN DFPT permittivity and Born charges with their ground state (5 atoms, 196 k-points, 847-point k-mesh for the density and further k-points of its own for the field's response): 39 s on 16 vCPUs (AMD EPYC).", "Our DFT code, RPA@r²SCAN dielectric matrix at one q-point with its ground state (5 atoms, 4 k-points, 660 empty bands, 150 eV screening cutoff): 9 s on 16 vCPUs (AMD EPYC).", "Our DFT code, DD-RSH-CAM single point (5 atoms, 144 k-points): 29 s on 16 vCPUs (AMD EPYC).", "Our DFT code, DD-RSH-CAM's screened stand-in single point with band energies (5 atoms, 144 k-points, bands at 1 k-point): 43 s on 16 vCPUs (AMD EPYC).", "Our DFT code, r²SCAN single point, 2 runs (5 atoms): 4 s (75 k-points) and 8 s (288 k-points) on 4 vCPUs (AMD EPYC).", "Our DFT code, r²SCAN single point with band energies, 2 runs (5 atoms, 75 k-points): 6 s (bands at 19 k-points) and 8 s (bands at 68 k-points) on 4 vCPUs (AMD EPYC).", "Our DFT code, HSE06 single point with band energies (5 atoms, 144 k-points, bands at 1 k-point): 36 s on 16 vCPUs (AMD EPYC).", "Our DFT code, r²SCAN single point with band energies (5 atoms, 144 k-points, bands at 4 k-points): 7 s on 4 vCPUs (AMD EPYC).", "Our DFT code, r²SCAN DFPT Γ-point phonons, permittivity and Born charges with their ground state (5 atoms, 196 k-points, 847-point k-mesh for the density and further k-points of its own for the field's response): 48 s on 16 vCPUs (AMD EPYC).", "pydefect, finite-size charge corrections, 12 runs: 2 to 3 s each on 4 vCPUs (AMD EPYC), summing to 27 s.", "Its runs, timed or not, include those on the perfect crystal, and the semilocal search for the defect's structures."]}}